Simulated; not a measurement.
{"formula": "BaGe2As2", "space_group": "P4_2mc", "property": "doping limits", "method": {"name": "r²SCAN+rVV10 supercells of the charged native defects, at one k-point, corrected for their size, and set against HSE06's band edges", "program": "VASP 6.6.1, with our DFT code for the band edges and the permittivity, and pydefect 0.10.1 for the correction", "known_error": "Where two crystals' limits differed by 0.75 eV or more, the one with the lower value had reached the higher measured carrier density in 26 of 26 p-type pairs, mostly against three oxides, and 36 of 47 n-type ones, and in wide gaps the limits can be too hopeful by 0.7 eV or more."}, "notes": ["A limit is the Fermi level at which the first of these native defects costs nothing, and says nothing of whether a dopant dissolves or is shallow."], "caution": "Some of these results are doubtful; see the notes after them.", "values": {"host_band_gap_eV": 0.7, "p_type_limit_above_valence_band_eV": -0.64, "n_type_limit_below_conduction_band_eV": -0.08, "growth_for_these_limits": "the best for each doping"}, "structure": {"cell": {"a": 7.815, "c": 8.663}, "sites": [["Ba", "2a", 0, 0, 0], ["Ba", "2c", 0, 0.5, 0.023], ["Ge", "4e", 0.1633, 0.5, 0.6076], ["Ge", "4e", 0.3346, 0.5, 0.3673], ["As", "8f", 0.2307, 0.2457, 0.7555]], "relaxed_in": "r²SCAN+rVV10", "starting_structure": "a measured one from the Crystallography Open Database"}, "ground_state": {"method": "r²SCAN+rVV10", "program": "our DFT code", "energy_above_hull_meV_per_atom": 0, "magnetic_order": "none"}, "notes_on_the_results": {"notes": ["The limits are from vacancies of Ba, Ge and As; interstitial Ba, Ge and As; the antisites Ba on Ge, Ba on As, Ge on Ba, Ge on As, As on Ba and As on Ge. Net charges are in brackets, with any spin. The elements' usual charges are no guide here, so each is taken with its electrons paired at growing charges of both signs, up to one that is too great for it, and beyond 4 only as far as its ions' full charges lead. One that involves only Ba keeps its usual charge, though. Unpaired electrons are tried where one of those states has a level for them. A listed state needn't be the defect's stable one anywhere in the gap, and at a high charge may include carriers that the host traps beside it. A defect that rebuilds its bonds in a way that wasn't calculated may cost less, which would make a limit too hopeful. The supercell has 60 atoms, and its images lie 11.1 Å apart. There, at one mean-value k-point, away from Γ, VASP relaxed 179 defect structures with PBEsol, and then, with r²SCAN+rVV10, each defect's best at each charge that it held. A relaxation stops, often at its first step in the second functional, once it is predicted to gain under 4 meV more in the first or 8 meV in the second, and that gain is counted. One that runs out of steps may have up to 50 meV left. The size correction (after Kumagai and Oba) uses a static permittivity of 17 to 21 by axis.", "Aligned by the mean electrostatic potential, HSE06's valence-band top lies 0.15 eV below r²SCAN+rVV10's, and its conduction-band bottom 0.23 eV above r²SCAN+rVV10's, whose gap is 0.32 eV with the supercell's settings. The chemical potentials are bounded by the crystal's competing phases, calculated in our DFT code with r²SCAN+rVV10 at 0 K. Any lower form of its own formula is ignored.", "p-type limit: −0.64 eV, counted from the valence-band top into the gap, and so inside the band. Only with the Fermi level there would As on Ge (+) cost nothing. This is in the growth that favours p-type doping most, with chemical potentials, counted from the elements at 0 K, of −2.39 eV for Ba, 0.00 eV for Ge and −0.39 eV for As, in equilibrium with elemental Ge and solid Ba₂GeAs₂ from the Materials Project.", "In that growth, with the Fermi level at the valence-band top, the formation energies, in the order in which the donors would pin it, are 0.64 eV for As on Ge (+), 4.55 eV for Ba on As (5+), 2.13 eV for interstitial Ge (2+), 2.15 eV for the Ge vacancy (2+), 3.24 eV for interstitial As (3+), 4.67 eV for Ba on Ge (4+), 3.57 eV for Ba on As (3+), 3.83 eV for Ba on Ge (3+, spin 1/2), 2.59 eV for interstitial As (2+, spin 1/2), 5.20 eV for interstitial Ge (4+), 1.42 eV for the As vacancy (+), 3.17 eV for Ba on Ge (2+), 3.27 eV for Ba on As (2+, spin 1/2), 1.70 eV for the Ge vacancy (+, spin 1/2), 1.72 eV for Ge on As (+), 3.65 eV for interstitial Ba (2+), 2.06 eV for interstitial As (+), 2.76 eV for As on Ba (+), 2.94 eV for Ba on Ge (+, spin 1/2), 3.81 eV for Ba on As (+) and 4.02 eV for interstitial Ba (+, spin 1/2). Where a defect costs more at a greater charge, by these energies it never takes that charge with the Fermi level in the gap. As on Ge (+) has 2 As at 2.41 Å and 2 Ge at 2.53 to 2.60 Å, where Ge had 2 As at 2.42 Å and 2 Ge at 2.48 to 2.55 Å.", "n-type limit: −0.08 eV, counted from the conduction-band bottom into the gap, and so inside the band. Only with the Fermi level there would the Ba vacancy (2−) cost nothing. By HSE06's edges that is too near the edge to tell whether n-type doping is hindered. This is in the same growth.", "In that growth, with the Fermi level at the conduction-band bottom, the formation energies, in the order in which the acceptors would pin it, are 0.16 eV for the Ba vacancy (2−), 1.50 eV for the Ge vacancy (4−), 0.50 eV for Ge on As (−), 1.58 eV for the Ge vacancy (3−, spin 1/2), 1.29 eV for Ba on Ge (2−), 2.15 eV for As on Ba (3−), 0.77 eV for interstitial As (−), 1.59 eV for the Ge vacancy (2−), 1.60 eV for Ge on Ba (2−), 1.71 eV for interstitial Ge (2−), 0.97 eV for the As vacancy (−), 1.19 eV for As on Ba (−), 1.32 eV for Ge on Ba (−, spin 1/2), 1.56 eV for As on Ge (−), 1.66 eV for interstitial Ge (−, spin 1/2) and 1.76 eV for Ba on Ge (−, spin 1/2). Where a defect costs more at a greater charge, by these energies it never takes that charge with the Fermi level in the gap. Around the Ba vacancy (2−), its 8 nearest As (at first 3.38 to 3.44 Å away) move by under 0.05 Å on average, and its 2 nearest Ba (at first 3.91 Å away) move about 0.3 Å inwards.", "The Ge vacancy (4+), the Ge vacancy (3+), the As vacancy (3+), the As vacancy (2+), interstitial Ge (3+), Ge on Ba (2+), Ge on Ba (+), Ge on As (3+), Ge on As (2+), As on Ba (3+), As on Ba (2+), As on Ge (3+) and As on Ge (2+) are left out, since each doesn't hold that charge here, and takes electrons from the valence band or from distant atoms. The Ge vacancy (−), the As vacancy (3−), the As vacancy (2−), interstitial Ge (4−), interstitial Ge (3−), interstitial As (3−), interstitial As (2−), Ba on Ge (4−), Ba on Ge (3−), Ba on As (−), Ge on Ba (4−), Ge on Ba (3−), Ge on As (3−), Ge on As (2−), As on Ba (5−), As on Ba (2−), As on Ba (4−), As on Ge (3−) and As on Ge (2−) are left out, since each doesn't hold that charge here, and gives electrons to the conduction band or to distant atoms. Whether a defect holds a charge was tested only in PBEsol or r²SCAN, so a state that is left out might be held with the Fermi level between r²SCAN's band edge and HSE06's. Both limits lie beyond r²SCAN's own band edges, so such a state could pin the Fermi level sooner. A hole or an electron in a wide orbital that is made of a band's own states is taken to move with that band's edge from r²SCAN to HSE06. The formation energies above include that change, which is 0.30 eV for the Ge vacancy (2+), 0.15 eV for the Ge vacancy (+, spin 1/2), 0.23 eV for interstitial Ba (+, spin 1/2), 0.30 eV for interstitial Ge (4+), 0.30 eV for Ba on Ge (4+), 0.15 eV for Ba on Ge (3+, spin 1/2), 0.30 eV for Ge on As (+), 0.30 eV for As on Ba (+), 0.46 eV for Ge on Ba (2−) and 0.46 eV for As on Ba (3−).", "The remaining notes are on the crystal's structure and ground state.", "In r²SCAN+rVV10, a gap as narrow as this crystal's is often half the real one, or less."]}, "run_times": {"this_property": ["Our DFT code, r²SCAN single point, 2 runs (20 atoms): 18 s (3×3×3 k-mesh) and 43 s (5×5×5 k-mesh) on 4 vCPUs (AMD EPYC).", "Our DFT code, r²SCAN single point with band energies, 2 runs (20 atoms, 48 k-points): 18 s (bands at 16 k-points) and 30 s (bands at 46 k-points) on 16 vCPUs (AMD EPYC).", "Our DFT code, r²SCAN single point with band energies (20 atoms, 32 k-points, bands at 4 k-points): 26 s on 4 vCPUs (AMD EPYC).", "Our DFT code, HSE06 single point with band energies (20 atoms, 32 k-points, bands at 1 k-point): 2.2 min on 32 vCPUs (AMD EPYC).", "Our DFT code, r²SCAN DFPT Γ-point phonons, permittivity and Born charges with their ground state (20 atoms, 5×5×5 k-mesh, further k-points of its own for the field's response): 7.5 min on 16 vCPUs (AMD EPYC).", "pydefect, finite-size charge corrections, 217 runs: 2 to 4 s each on 4 vCPUs, summing to 7.6 min.", "Its runs, timed or not, include those on the perfect crystal, and any on an element, but not those behind its hull of competing phases."]}}